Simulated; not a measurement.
{"formula": "KLiSO4", "space_group": "P31c", "property": "spin–orbit splittings at the band edges", "method": {"name": "r²SCAN with spin–orbit coupling", "program": "dft", "known_error": "In our tests on 11 semiconductors with no atom heavier than tellurium, r²SCAN's split-off energies were typically 5% under the measured ones (in Carrier and Wei, arXiv:cond-mat/0403409), while its gaps are usually too narrow, and its spin splittings have had only one test against measurement (Sakano et al., arXiv:1205.3005)."}, "notes": ["The bands, and so the gap, were made self-consistent with spin–orbit coupling, with no atom moved.", "The remaining notes are on the crystal's structure and ground state.", "The gap in r²SCAN is typically 20 to 30% too narrow, by our tests."], "values": {"r²SCAN_gap_without_the_coupling_eV": 6.11, "r²SCAN_gap_with_the_coupling_eV": 6.1, "valence_top_at": "Γ", "conduction_bottom_at": "Γ", "valence_spin_splitting_meV": 0, "valence_spin_splitting_coefficient_α_eV_Å": "under 0.05", "conduction_spin_splitting_meV": 0, "conduction_spin_splitting_coefficient_α_eV_Å": "under 0.05"}, "structure": {"cell": {"a": 5.11, "c": 8.705}, "sites": [["K", "2a", 0, 0, 0], ["Li", "2b", "1/3", "2/3", 0.1872], ["S", "2b", "1/3", "2/3", 0.7984], ["O", "2b", "1/3", "2/3", 0.9684], ["O", "6c", 0.0574, 0.3946, 0.7432]], "relaxed_in": "r²SCAN", "starting_structure": "a calculated one from the Materials Project"}, "ground_state": {"method": "r²SCAN", "program": "dft", "energy_above_hull_meV_per_atom": 0, "magnetic_order": "none"}, "notes_on_the_results": {"notes": ["Without the coupling, neither edge is a threefold level that lies clear of the other bands, so no split-off energy is given.", "Spins at the valence edge: the band's two branches lie within 1 meV of each other. Near Γ they have no splitting that is linear in k, or one with a coefficient under 0.05 eV Å.", "Spins at the conduction edge: the band's two branches lie within 1 meV of each other. Near Γ they have no splitting that is linear in k, or one with a coefficient under 0.05 eV Å.", "The remaining notes are on the crystal's structure and ground state.", "The crystal's relaxation began in space group Cc with 14 atoms in the primitive cell, and ended within 0.03 Å of the higher symmetry of space group P31c."]}, "run_times": {"this_property": ["r²SCAN+SOC single point with band energies (14 atoms, 48 k-points, with a search for the band edges): 1.9 min on 16 vCPUs (Intel Xeon)."]}}